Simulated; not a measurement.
{"formula": "NbCrSi", "space_group": "P-62m", "property": "magnetocrystalline anisotropy and orbital moments", "method": {"name": "r²SCAN with spin–orbit coupling, in the projected form, by second variation, summed by tetrahedra, without the spins' canting", "program": "dft", "known_error": "On 20 ferromagnetic metals in our tests, given their measured structures and orders, it had the measured easy direction for 16 and the anisotropy constant within a factor of two for 10, but another order can reverse its sign. r²SCAN has no unique form for spins that can tilt. On 60 random magnets with small cells, in the DFT code but with smearing, older PAW data and coarser k-meshes, the spin–orbit part in its multicollinear form, which we trust less, differed from the projected form's by a median of 21%, and had the other sign for 6."}, "notes": ["These values belong to the calculated collinear order, which may well not be the real one, and another order would have others.", "The anisotropy is for 0 K, and includes the dipolar energy. We haven't tested the orbital moments against measurements.", "An element's sites are numbered as they come in the structure.", "The remaining notes are on the crystal's structure and ground state.", "r²SCAN can give a metal moments that are too large, or that the real one lacks, and can choose the wrong order."], "caution": "Some of these results are doubtful; see the notes after them.", "structure": {"cell": {"a": 6.467, "c": 3.646}, "sites": [["Nb", "3f", 0.4157, 0, 0], ["Cr", "3g", 0.7552, 0, 0.5], ["Si", "1a", 0, 0, 0], ["Si", "2d", "1/3", "2/3", 0.5]], "relaxed_in": "r²SCAN", "starting_structure": "a calculated one from the Materials Project"}, "values": {"anisotropy_constant_MJ_per_m3": -0.092, "anisotropy_energy_meV_per_magnetic_atom": -0.025, "easy_plane_at_right_angles_to": "c", "direction_is_clear_of_the_k_point_error": false, "spin_magnetisation_T": 0.58, "orbital_moments_μB": {"spins along c": {"Nb": -0.001, "Cr": -0.01, "Si1": -0.001}, "spins along a": {"Nb": -0.004, "Cr": -0.003, "Si1": -0.002}}}, "ground_state": {"method": "r²SCAN", "program": "dft", "energy_above_hull_meV_per_atom": null, "magnetic_order": "ferromagnetic"}, "notes_on_the_results": {"notes": ["Spin–orbit coupling is added to the collinear state by second variation. In r²SCAN the spin moments within atomic spheres are Nb −0.30, Cr 2.37, Si1 −0.06 μB. The magnetic atoms are taken to be those of Cr.", "The spins come out lying in the plane at right angles to c. Along c they cost 0.0252 meV per magnetic atom more, so K = −0.092 MJ/m³, to within about 0.069 from the k-points and how they are summed. K is too near its error, so which direction is easier isn't settled.", "In meV per magnetic atom, the energy along a less that along c is made of −0.0149 from spin–orbit coupling in second variation with smearing, +0.0014 from removing the smearing and −0.0117 from the dipolar fields between the atoms (without a sample's shape). Half the change in each element's spin–orbit energy is Nb −0.0747, Cr +0.0501, Si +0.0041. That splits what two elements cause together equally between them, and would add up to the first part if second order were exact.", "Orbital moments are means over a site's atoms, projected on orthogonalised (Löwdin) atomic orbitals, in second variation, and positive where parallel to the atom's spin.", "The anisotropy field 2|K|/M would be 0.395 T, but no field, magnetic hardness or energy product is given as a value, since K's sign isn't settled.", "The elements' parts nearly cancel, so second variation may be far off a self-consistent result.", "The dipolar part is summed over the spin density of the run without spin–orbit coupling. It leaves out each atom's field on itself, taking an atom to be all the points that lie nearest to it. With touching spheres as the atoms, it would be −0.0114 meV per magnetic atom, in place of −0.0117.", "In its projected form, r²SCAN sees the spin density only along the direction that is being tested, so a tilt of the spins away from that direction has no exchange field. Symmetry lets the spins cant when they lie along some of these directions. The projected form leaves out the energy of that canting, which can exceed the whole anisotropy, and reverse its sign.", "The finest k-mesh has 2,880 points. The directions' energies are summed on it by tetrahedra, which have no smearing but converge more slowly with the k-mesh. The density, the spin and orbital moments and the elements' shares have a Gaussian smearing of 0.1 eV. The PAW data and the cutoff, of 528 eV, are the defaults of the DFT code.", "The remaining notes are on the crystal's structure and ground state.", "The energy above the hull isn't given."]}, "run_times": {"this_property": ["r²SCAN single point (9 atoms, 360 k-points, spin-polarised): 31 s on 4 vCPUs (Intel Xeon).", "NumPy and SciPy, dipolar sum over the spin density: 7 s on 4 vCPUs (Intel Xeon).", "r²SCAN single point with force-theorem magnetic anisotropy, continued from the converged state (9 atoms, 360 k-points, 2,880-point k-mesh for the non-self-consistent bands, spin-polarised): 4.2 min on 4 vCPUs (Intel Xeon).", "Together these used 19 vCPU-minutes."]}}